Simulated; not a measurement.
{"formula": "Pd2B", "space_group": "Pnnm", "property": "barrier to an atom's migration", "of": {"atom": "Pd", "mechanism": "vacancy", "path": "the easiest"}, "method": {"name": "r²SCAN in a supercell, on paths from nudged elastic bands in the learned potential PET-MAD", "program": "The DFT code, with UPET 0.3.1 and ASE 3.30 for the paths", "known_error": "For vacancies in eight pure metals in our tests, plain r²SCAN missed measured barriers by 0.12 eV on average."}, "notes": ["The barrier is the least energy, above the lowest form of one isolated vacancy, at which the hops that were found join into an endless path. The energy to make the vacancy, its binding to other defects, and zero-point motion are left out.", "The supercell has 48 atoms and repeats every 9.4 Å, with the crystal's lattice held. The vacancy is neutral, since the crystal is a metal.", "The potential's own figures and the size corrections come from structures that the learned potential PET-MAD relaxed and DFT didn't. The potential was trained on r²SCAN.", "Each energy has its own size correction, for the strain between the defect and its periodic copies, which the potential finds in a cell of 288 atoms.", "The search follows a limited number of forms and hops, and can miss a lower path.", "Fixed settings of the search for hops, unless a run says otherwise: BFGS relaxes the defect's forms to 0.015 eV/Å or for 150 steps, whichever comes first. Each hop is first relaxed halfway along, in up to 5 of the roomiest ways past the atoms in between. Only hops that may bear on a barrier, and a few more, get a band, by one of those ways. Another way gets one only if its middle lies below that band's top, so a lower way can be missed. A band starts with 5 to 9 images between its ends, and has springs of 1 eV/Å² and the improved tangent. FIRE moves it to 0.3 eV/Å or for 25 steps, and then, with its top image climbing and looser limits for the others, to 0.04 eV/Å or for 80 steps. A band that passes a resting place is split there. A top image that hasn't settled is then moved on its own, by BFGS. A hop is given up if its ends relax to other places, if over 0.12 eV/Å is left on its top image, or if an atom jumps over 2.2 Å between images. In a larger cell BFGS relaxes each form and saddle to 0.01 eV/Å or for 110 steps, with a saddle kept from moving along its band. Any band still running 120 minutes into the search is stopped, and so is any relaxation at 180 minutes.", "Fixed settings of DFT's correction of a hop: it takes up to 10 quasi-Newton steps, which start from the potential's force constants and move no atom over 0.2 Å. They end once the next is predicted to change the energy by under 0.02 eV, or 0.06 after the last that is allowed, and that change is added. A saddle whose first forces reach 0.15 eV/Å (rms) is also tested by a step off it, if any step is left."], "structure": {"cell": {"a": 4.701, "b": 5.147, "c": 3.145}, "sites": [["Pd", "4g", 0.2547, 0.3437, 0], ["B", "2a", 0, 0, 0]], "relaxed_in": "r²SCAN", "starting_structure": "a measured one from the Crystallography Open Database"}, "values": {"barrier_eV": 1.02, "path_crosses_the_crystal": "in the ac plane", "hops_calculated_in_DFT": [{"between": "two Pd sites", "length_Å": 2.99, "saddle_above_the_lowest_form_eV": 1.02}], "neighbours_of_the_moving_atom": {"at_the_limiting_saddle": "2 B at 2.00 to 2.21 Å and 5 Pd at 2.62 to 2.91 Å", "nearest_other_atom_there": "B at 2.70 Å", "nearest_B_there_had_they_not_moved": "1.93 to 2.41 Å", "nearest_B_when_it_is_on_its_lattice_site": "3 at 2.12 Å"}, "size_correction_in_the_barrier_eV": -0.02, "by_the_learned_potential_alone": {"barrier_eV": 0.9, "energies_along_the_limiting_hop_without_size_correction_eV": [0.0, 0.49, 0.93, 0.83, 0.58, 0.21, 0.0], "limiting_hop_bows_by_Å": 0.4}}, "ground_state": {"method": "r²SCAN", "program": "dft", "energy_above_hull_meV_per_atom": 0, "magnetic_order": "none"}, "notes_on_the_results": {"notes": ["For the vacancy, DFT's energy is that of a structure which the potential relaxed and DFT didn't, since DFT's forces on it were already small. The path that was followed crosses the crystal in the ac plane. With other hops, which only the potential followed here and puts no higher than the limiting one, a path crosses the crystal in all three directions.", "On the potential's vacancy and saddle, r²SCAN found forces of 0.07 eV/Å (rms). Relaxing the saddle in r²SCAN moved atoms by up to 0.05 Å. That took 1 step for the saddle.", "Of 9 candidate hops, the potential has a finished band for 4. With no correction for the cell's size, it has the limiting hop's top at 0.93 eV. The lowest hops that this calculation left to the potential are one of 2.89 Å in the ab plane, with its top at 0.85 eV; one of 3.02 Å along ⟨011⟩, at 1.17 eV; one of 3.15 Å along c, at 1.32 eV. Those with no finished band include one of 2.81 Å in the ab plane, whose roughly relaxed middle lies at 2.17 eV.", "Joining hops into one network in all three directions takes 1.12 eV, by a calculation that rests partly on structures which only the potential relaxed.", "In the supercell the potential has 0.93 eV for the saddle that limits its own easiest path, and on the same structures, with no atom moved, a second potential, PET-OMat, has 1.02 eV."]}, "run_times": {"this_property": ["The learned potential PET-MAD, relaxations and nudged elastic bands for a vacancy's hops, then single points of the smaller cell in PET-OMat (47 atoms, at least 4 paths, minima and saddles relaxed again with 287 atoms): 2.7 min on 16 vCPUs (AMD EPYC).", "The learned potential PET-MAD, finite-difference Hessian to precondition DFT's steps, 2 runs (47 atoms): 43 to 46 s each on 4 vCPUs (AMD EPYC).", "r²SCAN single point, 3 runs (47 atoms, 96 k-points): 68 s to 2.1 min each on 16 vCPUs (AMD EPYC), summing to 4.8 min.", "Together these used 2.1 vCPU-hours."]}}